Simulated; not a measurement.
{"formula": "C10H16O5", "space_group": "P-1", "property": "Bader charges", "method": {"name": "r²SCAN+rVV10, with Bader's analysis of the density", "program": "our DFT code", "known_error": "In our tests on over 100 crystals, our DFT code's and VASP's mean charges of an element differed by 0.01 e in the median, and by about 0.3 e at most, in perchlorates, where our DFT code's match a calculation with all the electrons."}, "notes": ["Sites are numbered by element in the order of the structure's list, and are given only where an element's atoms differ by 0.05 e or more.", "A Bader charge is not an oxidation state: in a salt it's usually smaller, and in an alloy it also counts how the atoms share the space.", "Our own script averages the atoms' charges, and gives any maximum of the density on a bond between two like atoms of a non-metal or metalloid to those atoms.", "The remaining notes are on the crystal's structure and ground state.", "In a crystal of molecules, the gap in r²SCAN+rVV10 was typically 35 to 45% narrower than by G₀W₀ in our tests."], "values": {"mean_charges_e": {"C": 0.43, "H": 0.11, "O": -1.21}, "charges_of_unlike_sites_e": {"C1": 0.02, "C2": 0.55, "C3": -0.02, "C4": 0.0, "C5": 0.02, "C6": 0.02, "C7": 0.51, "C8": 1.65, "C9": 1.63, "C10": -0.03, "H1": 0.03, "H2": 0.03, "H3": 0.06, "H4": 0.03, "H5": 0.05, "H6": 0.01, "H7": 0.05, "H8": 0.01, "H9": 0.02, "H10": 0.04, "H11": 0.01, "H12": 0.02, "H13": 0.65, "H14": 0.66, "H15": 0.01, "H16": 0.04, "O1": -1.09, "O2": -1.26, "O3": -1.26, "O4": -1.22, "O5": -1.23}, "mean_basin_volumes_Å3": {"C": 7.2, "H": 6.0, "O": 16.0}}, "structure": {"cell": {"a": 6.245, "b": 6.399, "c": 13.887, "alpha": 86.62, "beta": 89.63, "gamma": 64.22}, "sites": [["C", "2i", 0.0119, 0.4875, 0.3338], ["C", "2i", 0.0453, 0.2581, 0.6559], ["C", "2i", 0.1587, 0.7639, 0.3956], ["C", "2i", 0.1563, 0.0504, 0.911], ["C", "2i", 0.1612, 0.5392, 0.735], ["C", "2i", 0.1618, 0.4134, 0.8319], ["C", "2i", 0.2236, 0.1528, 0.821], ["C", "2i", 0.2622, 0.1391, 0.5926], ["C", "2i", 0.3219, 0.4368, 0.9065], ["C", "2i", 0.485, 0.0089, 0.7987], ["H", "2i", -0.0129, 0.5949, 0.5952], ["H", "2i", -0.029, 0.1565, 0.9277], ["H", "2i", -0.0165, 0.4908, 0.862], ["H", "2i", 0.1208, 0.9467, 0.3989], ["H", "2i", 0.1106, 0.723, 0.7444], ["H", "2i", 0.1925, 0.4038, 0.3064], ["H", "2i", 0.1884, 0.681, 0.4684], ["H", "2i", 0.1787, 0.8759, 0.8983], ["H", "2i", 0.2671, 0.0414, 0.9729], ["H", "2i", 0.3199, 0.6759, 0.3549], ["H", "2i", 0.3393, 0.4694, 0.7052], ["H", "2i", 0.4025, 1.0034, 0.1392], ["H", "2i", 0.4125, 0.4977, 0.0731], ["H", "2i", 0.4749, 0.8504, 0.5458], ["H", "2i", 0.4544, 0.9178, 0.2626], ["H", "2i", 0.4883, 0.1659, 0.2161], ["O", "2i", 0.0694, 0.137, 0.7475], ["O", "2i", 0.2838, 0.4288, 0.9935], ["O", "2i", 0.3342, 0.2516, 0.5377], ["O", "2i", 0.35, 0.9117, 0.5965], ["O", "2i", 0.503, 0.4681, 0.8721]], "relaxed_in": "r²SCAN+rVV10", "starting_structure": "a measured one from the Crystallography Open Database"}, "ground_state": {"method": "r²SCAN+rVV10", "program": "our DFT code", "energy_above_hull_meV_per_atom": 127, "magnetic_order": "none"}, "notes_on_the_results": {"notes": ["The remaining notes are on the crystal's structure and ground state.", "Its volume ends 5% smaller than in the measured structure from which it began. The calculation leaves out thermal and zero-point expansion."]}, "run_times": {"this_property": ["Our DFT code, r²SCAN+rVV10 single point with Bader charges (62 atoms, 96 k-points): 38 s on 16 vCPUs (Intel Xeon)."]}}